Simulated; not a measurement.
{"material": "amorphous SiO₂/largely crystalline HfO₂ with an oxide layer of 75% Dy and 25% Ge", "family": "dipole layers between amorphous silica and largely crystalline hafnia", "design": {"dopant": "Ge", "codopant": "Dy", "share": 75}, "added_cations_1e14_per_cm2": {"Dy": 5.44, "Ge": 1.81}, "method": "Learned potentials made this structure. NEP89 quenched the two films, and PET-MAD relaxed them, and then, with every mass set to 25 u, melted the middle of the stack at 5000 K, held it at 3200 K for 4.5 ps, cooled it to 1400 K in 9 ps and then to 100 K, and relaxed it. r²SCAN in our DFT code at 500 eV (PAW, Γ point, dipole correction) then relaxed it for up to 12 steps, towards 0.12 eV/Å. Atoms tagged 0 stayed where the potentials put them, and those tagged 2 moved as one body. The undoped stacks' and crystalline oxides' values were calculated beforehand in our DFT code, with the same PAW files. A threshold shift is the vacuum step of a blank, which is the same stack with a layer of HfO₂, less this stack's. The learned potential is poor for open 4f shells, so it melted Y in place of Dy, and only the DFT relaxation tells the two apart. There Dy is trivalent, with its 4f electrons held in the core, so their levels are left out of the gap.", "check_against_measurements": "This method missed its check: for six elements, differences between mean shifts were 0.32 V off, where 0.25 was allowed and predicting no change gives 0.44. That supports a large change's direction, and not its size. The other quantities are unchecked. Measured with Dy alone, in other stacks: about −0.25 V from a 1 nm cap, of which an unknown share reached the interface (Van Elshocht et al., Journal of Vacuum Science and Technology B 27, 209, 2009). No measured shift was compared for Ge.", "limits": "There is no silicon channel, gate metal or fixed charge, and the layer was put at the interface by hand. The potentials have no explicit long-range electrostatics. PET-MAD's energies favour large dipoles more than r²SCAN's do, so it probably exaggerates differences between layers. The slab's free faces can set its gap. The melt's height is fixed by an assumed volume for each oxide, which the added thickness mostly repeats.", "note": "This is one small glass. Its step scatters from glass to glass by 0.6 to 1.2 V, depending on the layer, so only the mean of many is a prediction. A state's shares are as our DFT code divides it among the atoms, and another division would give other shares.", "caution": "Some of these results are doubtful; see the notes after them.", "zero_of_the_shifts": "The blank only adds HfO₂ to HfO₂, which should shift nothing, yet its vacuum step lies 0.26 ± 0.05 V from that of the stack with no layer, for an unknown cause. So the zero of these shifts is unsure by about that much, and those from the blank were mostly more negative than the measured ones.", "threshold_shift_of_all_cells_V": {"mean": -0.312, "standard_error": 0.073, "cells": 125, "mean_from_the_stack_with_no_layer": -0.043}, "r2SCAN": {"vacuum_step_hafnia_less_silica_eV": -1.565, "slab_gap_eV": 3.919, "highest_filled_state_shares": {"Si": 0.03, "O": 0.94, "Hf": 0.0, "Dy": 0.03, "Ge": 0.0}, "lowest_empty_state_shares": {"Si": 0.02, "O": 0.47, "Hf": 0.35, "Dy": 0.03, "Ge": 0.13}, "threshold_shift_V": 0.324, "largest_force_left_eV_per_angstrom": 0.525, "dopants": {"Dy": {"effective_coordination_number": 5.35, "oxygen_bond_angstrom": 2.259, "share_of_its_oxygens_on_Si": 0.42, "share_of_its_oxygens_on_Hf": 0.5}, "Ge": {"effective_coordination_number": 3.97, "oxygen_bond_angstrom": 1.754, "share_of_its_oxygens_on_Si": 0.38, "share_of_its_oxygens_on_Hf": 0.38}}, "Si_O_Si_bridges": 43, "oxygens_on_one_Si": 10, "O_O_bonds": 0}, "structure_from_the_learned_potentials": {"cell_angstrom": [10.5, 10.5, 29.0], "elements": "Si Si O O O O Si Si O Si Si Si O O Si O O O O O Si Si Si O Si Si O O Si Si O Si O O O O O Si Si O O O O O O O O O O O Si O Si O O O Si O O O Si O O O O O O O O Si Si O O O O O Hf Hf Hf O O O Hf O O O O O Hf O Hf O Hf O O O O Hf O O Hf O Hf Hf Hf O O Hf Hf O Hf O O O O O Hf O O O O O Hf Hf Hf O Hf O Hf O O O O O O Hf O O O O O Hf O Hf O O O Dy O Dy O O O O Dy O O O Dy Ge Dy Ge O O Dy", "tags": "111011101000100000101010100111110001000011100110010010100101111001100101112111111212122221212121122212221112112222121112212121122211112222221121111111111111111111111", "positions_angstrom": [[1.461, 0.186, 12.204], [8.06, 1.094, 9.137], [1.777, 5.666, 9.472], [2.651, 1.291, 7.201], [2.182, 9.954, 13.408], [7.798, 10.08, 12.147], [4.492, 8.941, 12.667], [8.625, 1.405, 6.091], [4.796, 5.346, 15.83], [2.862, 2.906, 7.131], [1.826, 6.92, 8.484], [10.411, 3.842, 6.042], [8.29, 7.74, 13.084], [6.499, 3.457, 7.365], [7.624, 4.631, 7.409], [4.256, 3.054, 6.21], [7.015, 5.874, 6.585], [8.949, 10.359, 5.669], [5.901, 8.224, 12.213], [7.37, 8.236, 5.543], [9.082, 0.48, 11.751], [3.783, 0.12, 7.238], [2.607, 4.367, 9.916], [3.461, 9.398, 6.207], [7.424, 8.487, 11.886], [7.291, 8.768, 8.749], [8.755, 1.414, 7.735], [8.639, 3.949, 14.238], [9.037, 3.487, 12.742], [7.378, 3.962, 10.19], [8.81, 1.837, 12.644], [4.84, 4.173, 11.788], [2.096, 7.242, 5.338], [6.136, 8.044, 7.859], [7.091, 1.838, 5.605], [4.174, 8.19, 14.061], [9.135, 4.276, 6.954], [0.604, 6.722, 5.825], [6.324, 7.329, 6.396], [3.176, 3.6, 8.59], [0.046, 3.922, 12.62], [10.391, 10.222, 12.26], [7.37, 2.394, 9.766], [7.843, 4.937, 8.972], [9.776, 2.42, 5.46], [7.638, 8.174, 10.268], [1.778, 8.305, 9.354], [1.421, 3.504, 6.625], [3.222, 7.095, 7.661], [8.272, 4.175, 11.516], [3.409, 7.758, 6.183], [8.639, 8.682, 7.79], [8.258, 7.783, 14.75], [4.869, 7.239, 5.674], [3.677, 8.774, 11.227], [10.0, 7.893, 5.56], [8.78, 8.806, 6.142], [1.998, 0.094, 10.678], [7.026, 10.352, 8.997], [5.9, 4.332, 10.576], [1.513, 3.324, 12.358], [5.397, 4.735, 13.171], [1.692, 3.326, 10.746], [5.224, 0.85, 7.014], [3.758, 9.966, 8.699], [1.442, 1.739, 12.776], [3.635, 4.934, 11.014], [0.204, 5.249, 5.205], [0.657, 6.54, 7.443], [2.852, 9.393, 9.968], [5.748, 2.313, 6.493], [9.241, 0.716, 10.179], [3.552, 2.479, 19.811], [6.06, 2.452, 20.089], [7.816, 2.479, 23.79], [8.79, 9.466, 19.975], [7.36, 5.973, 18.49], [4.693, 4.19, 19.623], [4.646, 7.725, 19.63], [3.585, 5.949, 19.851], [1.593, 9.211, 16.271], [2.566, 5.984, 23.783], [9.875, 7.722, 19.698], [10.257, 2.482, 23.733], [7.708, 2.552, 16.342], [7.818, 5.978, 23.785], [2.559, 9.483, 23.787], [10.211, 7.735, 21.776], [8.962, 7.731, 23.362], [0.601, 7.632, 18.034], [6.375, 9.479, 22.262], [0.817, 2.492, 20.093], [8.963, 0.728, 23.365], [0.757, 0.734, 18.167], [7.488, 4.226, 21.973], [5.927, 7.741, 17.986], [3.205, 7.719, 18.07], [3.709, 0.73, 23.363], [4.961, 0.729, 21.778], [7.49, 0.727, 21.976], [2.033, 2.466, 18.367], [4.962, 7.728, 21.776], [3.709, 7.732, 23.36], [3.712, 4.231, 23.364], [9.913, 0.727, 19.644], [6.103, 9.423, 20.091], [10.026, 1.394, 15.223], [1.126, 5.984, 22.256], [7.354, 9.472, 18.501], [3.245, 4.229, 18.005], [6.376, 5.978, 22.261], [7.489, 7.73, 21.974], [4.961, 4.23, 21.78], [10.213, 0.73, 21.777], [0.836, 9.409, 20.043], [10.258, 5.983, 23.73], [2.1, 5.92, 18.41], [6.275, 2.119, 14.153], [3.576, 9.487, 19.856], [2.239, 7.735, 21.968], [2.241, 0.734, 21.971], [3.228, 0.707, 18.013], [6.375, 2.476, 22.263], [7.298, 2.408, 18.314], [1.123, 9.484, 22.257], [8.797, 2.504, 19.727], [4.668, 0.749, 19.621], [10.253, 9.484, 23.732], [1.126, 2.483, 22.259], [2.564, 2.483, 23.788], [8.769, 5.968, 19.973], [6.104, 6.037, 20.082], [0.844, 6.022, 20.076], [8.633, 4.414, 17.949], [5.0, 9.479, 23.73], [8.963, 4.228, 23.36], [5.006, 2.479, 23.736], [5.008, 5.983, 23.736], [7.811, 9.48, 23.795], [2.24, 4.232, 21.973], [1.592, 2.734, 16.327], [9.912, 4.241, 19.674], [10.212, 4.229, 21.774], [2.091, 9.534, 18.394], [3.603, 1.966, 14.759], [8.437, 7.724, 18.168], [9.817, 7.517, 15.273], [6.533, 4.305, 14.899], [7.251, 6.605, 15.33], [5.129, 7.396, 15.763], [8.521, 0.597, 18.091], [7.669, 9.202, 15.334], [6.04, 0.685, 18.132], [4.909, 10.5, 12.936], [3.021, 4.192, 15.358], [2.42, 4.15, 13.362], [1.72, 6.152, 16.216], [6.114, 4.228, 18.178], [9.861, 3.348, 16.123], [4.736, 1.649, 13.453], [7.976, 0.874, 14.837], [0.77, 7.648, 16.21], [4.447, 2.579, 11.986], [0.704, 4.242, 18.158], [1.671, 0.752, 15.134]]}, "structure_after_r2SCAN": {"cell_angstrom": [10.5, 10.5, 29.0], "elements": "Si Si O O O O Si Si O Si Si Si O O Si O O O O O Si Si Si O Si Si O O Si Si O Si O O O O O Si Si O O O O O O O O O O O Si O Si O O O Si O O O Si O O O O O O O O Si Si O O O O O Hf Hf Hf O O O Hf O O O O O Hf O Hf O Hf O O O O Hf O O Hf O Hf Hf Hf O O Hf Hf O Hf O O O O O Hf O O O O O Hf Hf Hf O Hf O Hf O O O O O O Hf O O O O O Hf O Hf O O O Dy O Dy O O O O Dy O O O Dy Ge Dy Ge O O Dy", "tags": "111011101000100000101010100111110001000011100110010010100101111001100101112111111212122221212121122212221112112222121112212121122211112222221121111111111111111111111", "positions_angstrom": [[1.486, 0.112, 12.034], [8.044, 1.093, 9.123], [1.849, 5.723, 9.528], [2.651, 1.291, 7.201], [2.27, 9.835, 13.156], [7.843, 9.937, 12.221], [4.397, 8.799, 12.48], [8.625, 1.405, 6.091], [4.755, 5.286, 15.766], [2.862, 2.906, 7.131], [1.826, 6.92, 8.484], [10.411, 3.842, 6.042], [8.04, 7.561, 13.108], [6.499, 3.457, 7.365], [7.624, 4.631, 7.409], [4.256, 3.054, 6.21], [7.015, 5.874, 6.585], [8.949, 10.359, 5.669], [5.81, 8.123, 11.956], [7.37, 8.236, 5.543], [9.067, 0.385, 11.714], [3.783, 0.12, 7.238], [2.593, 4.356, 9.901], [3.461, 9.398, 6.207], [7.356, 8.379, 11.848], [7.291, 8.768, 8.749], [8.755, 1.414, 7.735], [8.442, 4.017, 13.985], [9.052, 3.396, 12.647], [7.499, 3.946, 10.2], [8.747, 1.766, 12.54], [4.85, 3.993, 11.839], [2.096, 7.242, 5.338], [6.136, 8.044, 7.859], [7.091, 1.838, 5.605], [4.07, 7.962, 13.807], [9.135, 4.276, 6.954], [0.604, 6.722, 5.825], [6.324, 7.329, 6.396], [3.176, 3.6, 8.59], [0.101, 3.646, 13.02], [10.415, 10.183, 12.194], [7.333, 2.39, 9.738], [7.843, 4.937, 8.972], [9.776, 2.42, 5.46], [7.687, 8.156, 10.242], [1.672, 8.343, 9.239], [1.421, 3.504, 6.625], [3.222, 7.095, 7.661], [8.727, 4.077, 11.255], [3.409, 7.758, 6.183], [8.639, 8.682, 7.79], [8.19, 7.54, 14.754], [4.869, 7.239, 5.674], [3.568, 8.655, 11.064], [10.0, 7.893, 5.56], [8.78, 8.806, 6.142], [1.945, 0.094, 10.5], [7.026, 10.352, 8.997], [6.166, 4.358, 10.955], [1.486, 3.235, 12.258], [5.17, 4.357, 13.371], [1.484, 3.413, 10.651], [5.224, 0.85, 7.014], [3.758, 9.966, 8.699], [1.55, 1.647, 12.598], [3.77, 4.752, 10.902], [0.204, 5.249, 5.205], [0.657, 6.54, 7.443], [2.787, 9.365, 9.853], [5.748, 2.313, 6.493], [9.21, 0.65, 10.151], [3.633, 2.237, 19.292], [6.108, 2.228, 19.561], [7.829, 2.252, 23.237], [8.836, 9.268, 19.414], [7.446, 5.821, 17.844], [4.786, 3.98, 19.055], [4.72, 7.508, 19.118], [3.628, 5.744, 19.322], [1.639, 8.97, 15.796], [2.579, 5.757, 23.23], [9.922, 7.51, 19.17], [10.271, 2.255, 23.18], [7.906, 2.41, 15.987], [7.831, 5.751, 23.232], [2.572, 9.256, 23.234], [10.224, 7.508, 21.223], [8.975, 7.504, 22.81], [0.738, 7.401, 17.574], [6.388, 9.252, 21.709], [0.862, 2.233, 19.559], [8.976, 0.501, 22.812], [0.838, 0.491, 17.598], [7.502, 3.999, 21.42], [6.038, 7.605, 17.557], [3.361, 7.509, 17.461], [3.723, 0.503, 22.81], [4.975, 0.502, 21.225], [7.504, 0.5, 21.424], [2.101, 2.256, 17.89], [4.975, 7.501, 21.223], [3.723, 7.505, 22.807], [3.725, 4.004, 22.811], [9.984, 0.504, 19.081], [6.147, 9.243, 19.546], [10.088, 1.234, 14.9], [1.139, 5.757, 21.704], [7.438, 9.235, 17.897], [3.318, 3.975, 17.542], [6.389, 5.751, 21.708], [7.503, 7.503, 21.422], [4.975, 4.002, 21.227], [10.226, 0.503, 21.224], [0.872, 9.212, 19.51], [10.272, 5.756, 23.177], [2.166, 5.68, 17.906], [6.342, 1.87, 14.067], [3.606, 9.248, 19.329], [2.253, 7.507, 21.415], [2.254, 0.506, 21.418], [3.291, 0.468, 17.463], [6.388, 2.249, 21.71], [7.356, 2.106, 17.845], [1.136, 9.257, 21.704], [8.876, 2.315, 19.152], [4.718, 0.498, 19.071], [10.267, 9.257, 23.179], [1.14, 2.255, 21.706], [2.578, 2.256, 23.235], [8.779, 5.787, 19.446], [6.138, 5.772, 19.482], [0.876, 5.797, 19.554], [8.813, 4.413, 17.334], [5.014, 9.252, 23.177], [8.976, 4.0, 22.807], [5.02, 2.252, 23.183], [5.021, 5.756, 23.183], [7.824, 9.252, 23.242], [2.254, 4.005, 21.42], [1.662, 2.612, 15.882], [9.932, 4.098, 19.122], [10.226, 4.001, 21.221], [2.144, 9.305, 17.884], [3.664, 1.79, 14.534], [8.57, 7.527, 17.635], [9.807, 7.28, 14.984], [6.523, 4.041, 15.032], [7.293, 6.339, 15.47], [4.883, 7.284, 15.615], [8.605, 0.37, 17.512], [7.654, 8.953, 15.451], [6.099, 0.457, 17.565], [4.958, 10.301, 12.793], [3.2, 4.017, 14.961], [2.538, 4.132, 13.0], [1.762, 5.897, 15.73], [6.246, 3.927, 17.577], [10.014, 3.309, 15.596], [4.835, 1.448, 13.29], [8.053, 0.612, 14.717], [0.852, 7.404, 15.75], [4.554, 2.374, 11.815], [0.802, 4.039, 17.686], [1.707, 0.598, 14.908]]}, "notes_on_the_results": {"known_limit": "Where our DFT code holds a lanthanide's 4f shell in the core, it uses pslibrary's PAW files with an added f projector. That projector was set by agreement with VASP, so a repeat in VASP isn't wholly independent. "}, "run_times": ["melt and quench of 2 cells with the learned potential PET-MAD, 64 runs (165 atoms): 2,456 to 5,057 s each on 4 vCPUs (AMD EPYC, Intel Xeon).", "r²SCAN relaxation in our DFT code, 128 runs (165 atoms): 150 to 1,393 s each on 16 vCPUs (AMD EPYC, Intel Xeon).", "HSE06 single point in our DFT code, 3 runs (165 atoms): 461 to 1,679 s each on 16 vCPUs (AMD EPYC, Intel Xeon)."]}